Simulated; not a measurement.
{"formula": "Hf2Be2Tl", "space_group": "Cmmm", "property": "relaxed structure and formation energy", "method": {"name": "r²SCAN", "program": "our DFT code", "known_error": "On alloys and other crystals with few anions or none in our tests, it missed measured formation enthalpies by 0.05 eV per atom and volumes by 1.5% on average. Its competing phases and elements may have used any of our builds. Put on one zero, their energies agreed within 0.13 meV per atom in nine of ten, but about one magnetic run in fifty ended in another state."}, "notes": ["A learned potential took the relaxation's first steps, and DFT finished it. No distortion of lower symmetry was looked for, except any that an order of spins or orbitals brings, so the crystal may be unstable against one.", "The values with spin–orbit coupling rest on a further run, with no atom moved. All the others leave it out. In our tests on six compounds, our DFT code and VASP differed by 0.01 eV per atom on average in the coupling's effect on the formation energy.", "The hull is built from a list of measured and predicted phases of these elements, in the same method. Most of those were relaxed by a learned potential and then loosely by DFT, which in a few left the potential's cell as it was.", "In our tests the cohesive energies of 22 transition metals missed by 0.4 eV per atom on average, and a compound carries its elements' errors in proportion.", "Without spin–orbit coupling, which lowers free atoms of Tl, Pb, Bi and Po, the cohesive energy is too high.", "The states at the Fermi level are averaged over about 0.1 eV.", "The formation energy is relative to hcp Hf, hcp Be and hcp Tl.", "Our list of phases has no other structure of this formula, so none was compared."], "values": {"formation_energy_eV_per_atom": -0.207, "energy_above_hull_meV_per_atom": 0, "cohesive_energy_eV_per_atom": 4.69, "band_gap_eV": 0.0, "states_at_fermi_level_per_eV_per_atom": 0.42, "unenhanced_sommerfeld_coefficient_mJ_per_K2_per_mol_of_atoms": 0.98, "density_g_per_cm3": 11.7, "volume_Å3_per_atom": 16.45, "magnetic_order": "none", "formation_energy_with_spin_orbit_eV_per_atom": -0.231, "band_gap_with_spin_orbit_eV": 0.0, "states_at_fermi_level_with_spin_orbit_per_eV_per_atom": 0.42, "dimensions_of_bonding": 3, "is_polar": false, "nearest_neighbours_Å": {"Be–Be": 2.09, "Be–Tl": 2.54, "Hf–Be": 2.64}, "neighbours": {"Hf": "6 Be (2 at 2.64 and 4 at 2.68 Å), 5 Hf (2 at 3.11, 2 at 3.52 and 1 at 3.64 Å) and 4 Tl at 3.15 Å", "Be": "2 Be at 2.09 Å (115° apart), 1 Tl at 2.54 Å and 6 Hf (2 at 2.64 and 4 at 2.68 Å)", "Tl": "2 Be at 2.54 Å (180° apart) and 8 Hf at 3.15 Å"}, "shortest_distances_of_other_pairs_Å": {"Tl–Tl": 3.52}, "lowest_mixture_of_other_formulas": [{"formula": "HfBe5", "space_group": "P6/mmm", "share_of_atoms": 0.48, "formation_energy_eV_per_atom": -0.251, "structure_is_from": "the Materials Project"}, {"formula": "Hf2Tl", "space_group": "I4/mmm", "share_of_atoms": 0.48, "formation_energy_eV_per_atom": -0.032, "structure_is_from": "the Materials Project"}, {"formula": "Tl", "share_of_atoms": 0.04}], "energy_above_that_mixture_meV_per_atom": -71}, "structure": {"cell": {"a": 3.519, "b": 12.419, "c": 3.764}, "sites": [["Hf", "4i", 0, 0.1466, 0], ["Be", "4j", 0, 0.2953, 0.5], ["Tl", "2c", 0.5, 0, 0.5]], "relaxed_in": "r²SCAN", "before_relaxation": {"source": "a calculated one from the Alexandria database", "space_group": "Cmmm", "cell": {"a": 3.552, "b": 12.501, "c": 3.76}, "sites": [["Hf", "4i", 0, 0.147, 0], ["Be", "4j", 0, 0.2942, 0.5], ["Tl", "2c", 0.5, 0, 0.5]]}}, "notes_on_the_results": {"notes": ["The relaxed crystal is itself among the listed phases, one from Alexandria.", "No lower state came from starting with parallel spins."]}, "run_times": {"relaxation_and_ground_state": ["The learned potential PET-MAD, first guess at the structure, which DFT may not use (5 atoms): 13 s on 4 vCPUs (AMD EPYC).", "Our DFT code, r²SCAN single point, 5 runs (5 atoms): from 9 s (400 k-points, light settings) to 17 s (1,080 k-points) on 4 vCPUs (Intel Xeon), summing to 64 s.", "Our DFT code, r²SCAN relaxation (5 atoms, 450 k-points, 6 steps): 22 s on 4 vCPUs (Intel Xeon).", "Our DFT code, r²SCAN relaxation (5 atoms, 1,080 k-points, 5 steps): 11 s on 16 vCPUs (Intel Xeon).", "Our DFT code, r²SCAN single point with band energies (5 atoms, 576 k-points, bands at 415 k-points): 28 s on 4 vCPUs (Intel Xeon).", "Our DFT code, r²SCAN single point with density of states (5 atoms, 288 k-points, 2,304-point k-mesh for the density of states): 15 s on 4 vCPUs (Intel Xeon).", "Our DFT code, r²SCAN+SOC single point with density of states (5 atoms, 288 k-points, 2,304-point k-mesh for the density of states): 17 s on 16 vCPUs (Intel Xeon).", "Together these used 17 vCPU-minutes."]}}